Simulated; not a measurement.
{"formula": "Y6BiSb3Te2", "space_group": "C2/m", "property": "plasma frequency and Fermi velocity", "method": {"name": "r²SCAN+rVV10", "program": "The DFT code and BoltzTraP2 26.3.1", "known_error": "In our tests on 28 metals, its plasma frequencies missed the measured ones by 13% in the median and were mostly too high, most of all in the magnets Fe and FeSn, at 1.7 and 2.6 times the measured."}, "notes": ["BoltzTraP2 interpolated the bands from 1171 irreducible k-points. The sums over the Fermi surface are at 300 K, without spin–orbit coupling. The plasma frequency is Drude's, unscreened. All electrons are taken to have one mean free path λ, which isn't calculated. Correlations that make electrons heavier are left out."], "structure": {"cell": {"a": 19.089, "b": 4.376, "c": 8.754, "beta": 103.4}, "sites": [["Y", "4i", 0.1638, 0, 0.5893], ["Y", "4i", 0.1677, 0, 0.0761], ["Y", "4i", 0.4976, 0, 0.2525], ["Bi", "2a", 0, 0, 0], ["Sb", "2c", 0, 0, 0.5], ["Sb", "4i", 0.3324, 0, 0.1673], ["Te", "4i", 0.3326, 0, 0.6655]], "relaxed_in": "r²SCAN+rVV10", "starting_structure": "a calculated one from the Alexandria database"}, "values": {"plasma_frequency_eV": 3.82, "rms_fermi_velocity_1e5_m_per_s": 7.51, "resistivity_times_mean_free_path_1e-16_ohm_m2": 25.8, "lowest_plasma_frequency_eV": 3.67, "highest_plasma_frequency_eV": 3.93, "resistivity_times_mean_free_path_along_best_axis_1e-16_ohm_m2": 24.5, "resistivity_times_mean_free_path_along_worst_axis_1e-16_ohm_m2": 28.0}, "ground_state": {"method": "r²SCAN+rVV10", "program": "dft", "energy_above_hull_meV_per_atom": 2, "magnetic_order": "none"}, "notes_on_the_results": {"notes": ["The plasma frequency is 3.93 eV along b, 3.87 at 21° from the normal to the ab plane and 3.67 along [10−1], with a root mean square of 3.82. On their own k-mesh, these sums have 0.29 states per eV and atom at the Fermi level.", "The resistivity times λ is 24.5 × 10⁻¹⁶ Ω m² along b, 25.2 at 11° from the normal to the ab plane and 28.0 at 11° from a, with a harmonic mean of 25.8."]}, "run_times": {"this_property": ["r²SCAN+rVV10 single point with band energies, 7 runs (12 atoms, 135 k-points): from 17 s (bands at 69 k-points) to 78 s (bands at 1,171 k-points) on 16 vCPUs (AMD EPYC), summing to 4.1 min.", "BoltzTraP2, band interpolation and Boltzmann transport, 4 runs (12 atoms, 5 bands): from 4 s (69 irreducible k-points) to 8 s (1,171 irreducible k-points) on 4 vCPUs (AMD EPYC), summing to 20 s.", "Together these used 67 vCPU-minutes."]}}